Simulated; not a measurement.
{"material": "amorphous Sm₀.₆Ti₀.₄O₁.₇ on GaN", "family": "amorphous insulators on GaN and silicon carbide", "design": {"channel": "GaN", "host": "Sm", "guest": "Ti", "share": 0.4, "nitrogen": 0}, "what": "one cell of amorphous Sm₀.₆Ti₀.₄O₁.₇", "formula": "Sm22Ti15O63", "method": "Quenched from the melt with the learned potential PET-MAD, which also gave the vibrations, and relaxed with its cell in r²SCAN (our DFT code). The gap with vibrations is from one snapshot, so its difference from the gap at rest is noisy. A gap is at Γ. It passes over one filled level for every 20 anions, and up to as many empty ones that are spread over fewer than ten atoms. The optical permittivity is from r²SCAN in VASP.", "check_against_measurements": {"summary": "Barriers for holes were compared with 18 photoemission values from three groups, mostly of simple oxides on GaN. A change of insulator within one group's values was 0.63 eV off, against 1.03 eV for predicting no change, but among the metal oxides alone it was hardly better than predicting no change. Barriers for electrons failed the same check (1.6 eV off, no better than no change), and oxynitrides, the interface's own dipole and the other properties are unchecked.", "properties": {"barrier for holes": {"bar": "missed, with an error in a change of 0.63 eV, where 0.5 was allowed and predicting no change gives 1.03", "least_change_taken_as_resolved": "0.65 eV"}}, "failed": {"barrier for electrons": "an error in a change of 1.63 eV, against a bar of 0.50 and 1.60 for predicting no change"}}, "known_limit": "Against 12 measured cases on GaN and SiC, ten of this method's conduction edges were within about 0.8 eV, as often high as low. MgO's was about 3 eV too low, and that of an oxide of Al and Ti 1.5 eV too high. So a change in the barrier for electrons between insulators was no better than predicting none. Where our DFT code holds a lanthanide's 4f shell in the core, it uses pslibrary's PAW files with an added f projector. That projector was set by agreement with VASP, so a repeat in VASP isn't wholly independent.", "caveats": ["The learned potential treated Sm as Y. DFT has Sm with its 4f shell in the core, so the edges leave out any 4f levels.", "By our own rule, a cell is partly crystallised if its cations' strongest Bragg peak is over half a perfect crystal's. Glassy ones have 0.15 to 0.4 of it, and some lie between.", "The hybrid's gaps of these glasses can miss those of real films by about 2 eV either way. Silica's is 9.9 eV against a measured 8.9 (Afanas'ev and Stesmans, 2000), and MgO's barriers on GaN are 2.3 eV for holes and 0.1 for electrons, against a measured 1.2 and 2.8 (Supardan and colleagues, 2019)."], "quench_ps": 14.7, "partly_crystallised": false, "density_g_cm3": 5.762, "optical_permittivity_zz": 4.154, "gap_ev": {"r2scan": 3.834, "hse06": 5.013, "dielectric_dependent_pbe0": 5.694, "dielectric_dependent_pbe0_with_vibrations": 5.258}, "cations": {"Sm": {"anions_around": 6.955, "median_bond_angstrom": 2.39}, "Ti": {"anions_around": 5.067, "median_bond_angstrom": 1.881}}, "largest_force_left_ev_angstrom": 0.034, "structure_from_learned_potential": {"lattice_angstrom": [[11.112, 0.0, 0.0], [0.0, 11.112, 0.0], [0.0, 0.0, 11.112]], "sites_fractional": [["O", 0.6117, 0.3363, 0.5559], ["Sm", 0.4644, 0.1575, 0.8828], ["Sm", 0.1894, 0.5397, 0.6056], ["O", 0.5544, 0.7944, 0.7492], ["Sm", 0.2358, 0.9522, 0.9445], ["O", 0.1121, 0.1574, 0.9062], ["O", 0.3121, 0.3865, 0.5601], ["Sm", 0.5745, 0.1317, 0.1495], ["O", 0.0891, 0.9297, 0.8049], ["Ti", 0.4442, 0.6197, 0.3497], ["Sm", 0.9519, 0.8005, 0.8709], ["O", 0.2233, 0.9673, 0.3642], ["O", 0.6958, 0.667, 0.1374], ["O", 0.3456, 0.3981, 0.2715], ["O", 0.3859, 0.0593, 0.0647], ["Sm", 0.9405, 0.4679, 0.7942], ["O", 0.1114, 0.7831, 0.9958], ["O", 0.6618, 0.9261, 0.1748], ["Sm", 0.5677, 0.941, 0.3881], ["O", 0.0787, 0.435, 0.1831], ["O", 0.4201, 0.88, 0.2333], ["Sm", 0.6834, 0.942, 0.7795], ["O", 0.7498, 0.4917, 0.9039], ["O", 0.3317, 0.0314, 0.7963], ["O", 0.9984, 0.8985, 0.3026], ["O", 0.5367, 0.2861, 0.0306], ["O", 0.8187, 0.7909, 0.7101], ["O", 0.3726, 0.8027, 0.9559], ["O", 0.5941, 0.281, 0.785], ["Ti", 0.0933, 0.0458, 0.3083], ["Ti", 0.3721, 0.6515, 0.8912], ["Ti", 0.3332, 0.0146, 0.2219], ["O", 0.9261, 0.6191, 0.9513], ["O", 0.0641, 0.3969, 0.6568], ["O", 0.2241, 0.0754, 0.5853], ["O", 0.2349, 0.8303, 0.6118], ["Ti", 0.3838, 0.0453, 0.6352], ["O", 0.7807, 0.41, 0.1186], ["Sm", 0.4618, 0.3001, 0.4117], ["O", 0.0233, 0.6548, 0.7209], ["O", 0.1347, 0.7126, 0.2273], ["O", 0.094, 0.4309, 0.9143], ["O", 0.5183, 0.5983, 0.9361], ["Ti", 0.8039, 0.5693, 0.0666], ["Sm", 0.1595, 0.7831, 0.4203], ["O", 0.0037, 0.8737, 0.5548], ["Ti", 0.7629, 0.9524, 0.0376], ["Sm", 0.4566, 0.4029, 0.6909], ["Sm", 0.425, 0.4432, 0.09], ["O", 0.8187, 0.5583, 0.6544], ["Ti", 0.1252, 0.947, 0.6458], ["Ti", 0.1954, 0.3049, 0.9245], ["O", 0.4461, 0.1057, 0.305], ["Sm", 0.8112, 0.776, 0.2786], ["O", 0.8276, 0.3856, 0.3764], ["O", 0.5642, 0.5686, 0.6428], ["Ti", 0.9674, 0.1221, 0.822], ["Ti", 0.6275, 0.1773, 0.6214], ["O", 0.6576, 0.1098, 0.4718], ["O", 0.3116, 0.6478, 0.452], ["O", 0.4462, 0.6244, 0.186], ["O", 0.1953, 0.1701, 0.2563], ["Ti", 0.9151, 0.6907, 0.599], ["Sm", 0.4372, 0.7401, 0.6047], ["O", 0.6056, 0.2934, 0.2687], ["O", 0.8993, 0.8626, 0.0947], ["Sm", 0.6957, 0.5084, 0.4972], ["O", 0.0061, 0.1283, 0.4175], ["Sm", 0.5302, 0.7752, 0.0879], ["Sm", 0.0999, 0.5788, 0.0548], ["O", 0.2889, 0.5581, 0.9928], ["Sm", 0.1284, 0.2495, 0.5517], ["Sm", 0.9805, 0.509, 0.3458], ["Sm", 0.6718, 0.6414, 0.7857], ["O", 0.7675, 0.0969, 0.6769], ["O", 0.0081, 0.1069, 0.6641], ["O", 0.8709, 0.9992, 0.8949], ["O", 0.5425, 0.0599, 0.7221], ["Sm", 0.8582, 0.0288, 0.5121], ["O", 0.8911, 0.2649, 0.844], ["O", 0.4479, 0.9293, 0.5403], ["Ti", 0.0647, 0.8373, 0.1486], ["O", 0.7551, 0.8945, 0.419], ["O", 0.1229, 0.3716, 0.3965], ["O", 0.646, 0.0642, 0.9628], ["O", 0.7769, 0.1657, 0.1566], ["Sm", 0.7191, 0.3012, 0.94], ["O", 0.5426, 0.733, 0.4162], ["O", 0.9172, 0.614, 0.184], ["O", 0.2609, 0.3183, 0.0709], ["O", 0.334, 0.3102, 0.8337], ["Ti", 0.1944, 0.3374, 0.247], ["O", 0.3351, 0.6028, 0.7342], ["O", 0.8346, 0.6476, 0.4346], ["Ti", 0.7627, 0.3054, 0.2453], ["O", 0.161, 0.9729, 0.1386], ["O", 0.5291, 0.4913, 0.3924], ["O", 0.7073, 0.8265, 0.9502], ["O", 0.4413, 0.1898, 0.5813], ["O", 0.0546, 0.6306, 0.4895]]}, "structure_after_r2scan": {"lattice_angstrom": [[11.495, 0.141, 0.309], [0.141, 11.139, -0.381], [0.309, -0.381, 11.354]], "sites_fractional": [["O", 0.6026, 0.3322, 0.5646], ["Sm", 0.4571, 0.1557, 0.8798], ["Sm", 0.1952, 0.5559, 0.6028], ["O", 0.5655, 0.7977, 0.7435], ["Sm", 0.2286, 0.9538, 0.949], ["O", 0.1211, 0.1569, 0.9092], ["O", 0.3333, 0.4052, 0.5557], ["Sm", 0.557, 0.1338, 0.142], ["O", 0.0881, 0.9235, 0.8087], ["Ti", 0.4633, 0.6076, 0.3419], ["Sm", 0.9443, 0.8006, 0.8775], ["O", 0.2143, 0.967, 0.3554], ["O", 0.7052, 0.6686, 0.1295], ["O", 0.3708, 0.3916, 0.2688], ["O", 0.3797, 0.0565, 0.0673], ["Sm", 0.9506, 0.4591, 0.8012], ["O", 0.0959, 0.8013, 0.0116], ["O", 0.6428, 0.9373, 0.157], ["Sm", 0.5613, 0.9385, 0.3777], ["O", 0.1401, 0.495, 0.2215], ["O", 0.4097, 0.8733, 0.2263], ["Sm", 0.6896, 0.9458, 0.7684], ["O", 0.7535, 0.4825, 0.9045], ["O", 0.3338, 0.0199, 0.7947], ["O", 0.9705, 0.9933, 0.2887], ["O", 0.5312, 0.2872, 0.0278], ["O", 0.827, 0.785, 0.7007], ["O", 0.3716, 0.8042, 0.9569], ["O", 0.5872, 0.275, 0.7827], ["Ti", 0.1051, 0.0783, 0.3202], ["Ti", 0.3649, 0.6531, 0.8919], ["Ti", 0.328, 0.0126, 0.2206], ["O", 0.92, 0.6187, 0.9582], ["O", 0.1006, 0.3963, 0.6771], ["O", 0.2193, 0.0479, 0.5971], ["O", 0.2242, 0.7999, 0.6083], ["Ti", 0.3772, 0.0414, 0.6384], ["O", 0.7607, 0.3941, 0.109], ["Sm", 0.4712, 0.2878, 0.4211], ["O", 0.0194, 0.6495, 0.7234], ["O", 0.0422, 0.7582, 0.246], ["O", 0.0808, 0.4264, 0.9438], ["O", 0.5075, 0.5905, 0.9217], ["Ti", 0.8016, 0.5518, 0.0615], ["Sm", 0.1738, 0.7757, 0.4098], ["O", 0.0203, 0.8757, 0.5335], ["Ti", 0.7543, 0.9662, 0.0349], ["Sm", 0.4544, 0.4119, 0.7036], ["Sm", 0.4107, 0.4452, 0.0722], ["O", 0.8299, 0.5413, 0.652], ["Ti", 0.1229, 0.9301, 0.6477], ["Ti", 0.1888, 0.3071, 0.9403], ["O", 0.436, 0.0999, 0.3025], ["Sm", 0.8182, 0.7548, 0.2827], ["O", 0.838, 0.3566, 0.3514], ["O", 0.5743, 0.5679, 0.6436], ["Ti", 0.9807, 0.1116, 0.8302], ["Ti", 0.6208, 0.1731, 0.6224], ["O", 0.5967, 0.1164, 0.4728], ["O", 0.3273, 0.6426, 0.4358], ["O", 0.4604, 0.6159, 0.1811], ["O", 0.2157, 0.1867, 0.2736], ["Ti", 0.9164, 0.6713, 0.6028], ["Sm", 0.4478, 0.735, 0.6037], ["O", 0.6228, 0.2713, 0.2762], ["O", 0.8832, 0.8812, 0.0961], ["Sm", 0.7013, 0.4891, 0.4941], ["O", 0.0393, 0.1541, 0.451], ["Sm", 0.5314, 0.7729, 0.0806], ["Sm", 0.0862, 0.6001, 0.0702], ["O", 0.2758, 0.5718, 0.9902], ["Sm", 0.1828, 0.2527, 0.5614], ["Sm", 0.9857, 0.4942, 0.3529], ["Sm", 0.6774, 0.6399, 0.7894], ["O", 0.759, 0.1003, 0.6461], ["O", 0.0009, 0.0798, 0.6759], ["O", 0.8681, 0.0079, 0.8938], ["O", 0.5383, 0.0567, 0.7064], ["Sm", 0.8895, 0.0249, 0.4971], ["O", 0.9033, 0.2569, 0.8431], ["O", 0.4353, 0.9203, 0.5345], ["Ti", 0.0328, 0.8867, 0.1553], ["O", 0.7551, 0.9048, 0.406], ["O", 0.1426, 0.3817, 0.4125], ["O", 0.6353, 0.0624, 0.9457], ["O", 0.7698, 0.1478, 0.1161], ["Sm", 0.7189, 0.282, 0.9309], ["O", 0.5539, 0.7258, 0.4037], ["O", 0.9073, 0.5651, 0.1813], ["O", 0.2446, 0.3203, 0.0846], ["O", 0.332, 0.3262, 0.8602], ["Ti", 0.2212, 0.3569, 0.2632], ["O", 0.3392, 0.6108, 0.7351], ["O", 0.8385, 0.6365, 0.4407], ["Ti", 0.7671, 0.2869, 0.2229], ["O", 0.1577, 0.9932, 0.1439], ["O", 0.5439, 0.4824, 0.3895], ["O", 0.7193, 0.8298, 0.9381], ["O", 0.3939, 0.1984, 0.6056], ["O", 0.0554, 0.6303, 0.4901]]}, "run_times": ["r²SCAN and HSE06 on the channel's crystal in our DFT code (4 atoms): 11 s on 16 vCPUs (Intel Xeon).", "melt, quench and vibrations of the glass with PET-MAD, 6 runs (100 atoms): 1,470 to 1,981 s each on 4 vCPUs (AMD EPYC).", "r²SCAN relaxation of the glass in our DFT code, 6 runs (100 atoms): 334 to 703 s each on 16 vCPUs (Intel Xeon).", "levels of the glass in our DFT code, once with HSE06 and twice with dielectric-dependent PBE0, 6 runs (100 atoms): 313 to 449 s each on 16 vCPUs (AMD EPYC, Intel Xeon).", "melt and quench of the insulator on the channel with PET-MAD, 10 runs (285 atoms): 716 to 1,649 s each on 16 vCPUs (AMD EPYC, Intel Xeon).", "r²SCAN relaxation of the stack in our DFT code, 10 runs (375 atoms): 560 to 1,437 s each on 16 vCPUs (AMD EPYC, Intel Xeon)."]}